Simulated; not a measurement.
{"formula": "CsPa2S5", "space_group": "Immm", "property": "electric field gradients and quadrupole couplings", "method": {"name": "r²SCAN+rVV10", "program": "dft", "known_error": "In our tests on 74 crystals, none a known magnet or with a U, 83 quadrupole couplings lay typically 10% from the measured ones, but small ones can be far off, and in four salts with nearly degenerate d orbitals Fe's Mössbauer splittings were mostly 1.6 to 3 times too large."}, "notes": ["The gradients are for atoms at rest. Vzz is the tensor's principal value of largest size. A coupling is the size of eQVzz/h, for the isotope's tabulated quadrupole moment Q (Stone, IAEA, INDC(NDS)-0833, 2021). A site's number counts its element's sites in the structure's order.", "Spin–orbit coupling is left out, which can move the gradients at and beside Pa. In our tests it moved some heavy elements' by next to nothing, and Bi's in Bi₂Se₃ by over half.", "The gradients are those of the magnetic state, whose order, uneven filling of the orbitals or slight distortion can give a site a gradient or an asymmetry that the structure's symmetry forbids. Where it makes a site's atoms differ, the largest is given. An NQR line leaves out the hyperfine field of that order, which would split it.", "The remaining notes are on the crystal's structure and ground state.", "Few compounds of Pa have been made, so a missing competing phase is likelier than usual.", "A partly filled 5f shell has several states in r²SCAN, and a calculation can end in one that is up to 0.1 eV per atom above the lowest, with another gap and another ranking of the magnetic orders.", "r²SCAN puts the filled 5f levels of protactinium too high and the empty ones too low, which can close a gap, and then makes its magnetic order unreliable.", "r²SCAN+rVV10 can give a metal moments that are too large, or that the real one lacks, and can choose the wrong order."], "caution": "Some of these results are doubtful; see the notes after them.", "structure": {"cell": {"a": 4.182, "b": 6.923, "c": 14.336}, "sites": [["Cs", "2a", 0, 0, 0], ["Pa", "4j", 0.5, 0, 0.3149], ["S", "2d", 0.5, 0, 0.5], ["S", "8l", 0, 0.2525, 0.3389]], "relaxed_in": "r²SCAN+rVV10", "starting_structure": "a calculated one from the Alexandria database"}, "values": {"sites": {"Cs": {"Vzz_1e21_V_per_m2": -8.88, "asymmetry": 0.58, "isotope": "133Cs", "quadrupole_coupling_size_MHz": 0.736, "highest_NQR_line_MHz": 0.152}, "Pa": {"Vzz_1e21_V_per_m2": null}, "S1": {"Vzz_1e21_V_per_m2": -0.7, "asymmetry": 0.74, "Vzz_axis": "along a", "isotope": "33S", "quadrupole_coupling_size_MHz": 1.18, "highest_NQR_line_MHz": 0.643}, "S2": {"Vzz_1e21_V_per_m2": -0.89, "asymmetry": 0.45, "Vzz_axis": "along c", "isotope": "33S", "quadrupole_coupling_size_MHz": 1.5, "highest_NQR_line_MHz": 0.775}}}, "ground_state": {"method": "r²SCAN+rVV10", "program": "dft", "energy_above_hull_meV_per_atom": 16, "magnetic_order": "ferromagnetic", "kind_of_order_is_decided_in_this_method": false}, "notes_on_the_results": {"notes": ["In 10²¹ V/m², Vzz comes out as +3.59 (asymmetry 0.37) at Pa. That isn't given as a value, since the f shell may be partly filled, and this calculation can't be relied on for which of its orbitals are filled.", "By Löwdin's projections, S1's p orbital along the axis of Vzz holds 1.54 electrons, and the two across it 1.47 each on average; S2's p orbital along the axis of Vzz holds 1.51 electrons, and the two across it 1.48 each on average. These counts move charge from anions to cations, so they compare only between sites with like neighbours, and to about 0.03 electron. In our tests an imbalance of under 0.2 electron followed the gradient poorly.", "At Cs, a coarser mesh of k-points may change the gradient by up to a quarter, or by 0.04 × 10²¹ V/m² where it is small.", "The remaining notes are on the crystal's structure and ground state.", "The crystal lies 16 meV per atom above another structure of this formula, one built by analogy with a form of CsPa₂Se₅, in space group I4/mcm.", "The ground state's moments on protactinium are the spins alone, without the orbital moments that spin–orbit coupling brings. The real moments on protactinium, and their order, may be quite different, or they may vanish.", "The magnetic order is undecided, since the lowest states are too close to rank with confidence.", "Spin–orbit coupling takes the ground state's density of states at the Fermi level from 0.28 to 0.70 per eV per atom. So large a change may come from a sharp peak, and is then unreliable."]}, "run_times": {"this_property": ["r²SCAN+rVV10 single point with electric field gradients, 2 runs (8 atoms, spin-polarised): 62 s (2,000 k-points) and 89 s (1,024 k-points) on 16 vCPUs.", "r²SCAN+rVV10 single point (8 atoms, 576 k-points, spin-polarised): 61 s on 16 vCPUs (Intel Xeon).", "Together these used 57 vCPU-minutes."]}}